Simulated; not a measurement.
{"formula": "CuRuO4", "space_group": "I4_1/a", "property": "relaxed structure and formation energy", "method": {"name": "r²SCAN+rVV10", "program": "dft", "known_error": "On layered crystals in our tests, it missed measured formation enthalpies by 0.08 eV per atom and volumes by 1.9% on average. Its competing phases and elements may have used any of our builds. Put on one zero, their energies agreed within 0.13 meV per atom in nine of ten, but about one magnetic run in fifty ended in another state."}, "notes": ["The hull is built from a list of measured and predicted phases of these elements, in the same method. Most of those were relaxed by a learned potential and then loosely by DFT, which in a few left the potential's cell as it was.", "In our tests the cohesive energies of 22 transition metals missed by 0.4 eV per atom on average, and a compound carries its elements' errors in proportion.", "The states at the Fermi level are averaged over about 0.1 eV.", "The formation energy is relative to fcc Cu, hcp Ru and O₂ molecules.", "r²SCAN binds monovalent Cu in oxides too weakly against divalent Cu and the metal, by about 0.1 eV for each Cu atom in our test against measurement. So it makes Cu₂O unstable against CuO and Cu, though the real one is stable."], "caution": "Some of these results are doubtful; see the notes after them.", "values": {"formation_energy_eV_per_atom": -0.765, "energy_above_hull_meV_per_atom": 163, "cohesive_energy_eV_per_atom": 4.47, "band_gap_eV": 0.0, "states_at_fermi_level_per_eV_per_atom": 0.33, "unenhanced_sommerfeld_coefficient_mJ_per_K2_per_mol_of_atoms": 0.78, "density_g_per_cm3": 5.65, "volume_Å3_per_atom": 11.19, "magnetic_order": "none", "dimensions_of_bonding": 3, "is_polar": false, "nearest_neighbours_Å": {"Ru–O": 1.76, "Cu–O": 1.96}, "neighbours": {"Cu": "8 O (4 at 1.96 and 4 at 2.71 Å)", "Ru": "4 O at 1.76 Å [RuO₄ tetrahedron, angles 103 to 122°]", "O": "1 Ru at 1.76 Å and 2 Cu at 1.96 and 2.71 Å"}, "shortest_distances_of_other_pairs_Å": {"Cu–Ru": 3.3, "Cu–Cu": 3.87, "Ru–Ru": 3.87}, "lowest_mixture_of_other_formulas": [{"formula": "CuRu2O6", "space_group": "P4_2/mnm", "share_of_atoms": 0.75, "formation_energy_eV_per_atom": -1.046, "structure_is_by_analogy": true}, {"formula": "Cu3O4", "space_group": "P2_1/c", "share_of_atoms": 0.194, "formation_energy_eV_per_atom": -0.712, "structure_is_by_analogy": true}, {"formula": "O2", "space_group": "C2/m", "share_of_atoms": 0.056, "formation_energy_eV_per_atom": -0.068, "structure_is_from": "the Materials Project"}], "energy_above_that_mixture_meV_per_atom": 163}, "structure": {"origin_choice": 2, "cell": {"a": 4.666, "c": 12.334}, "sites": [["Cu", "4a", 0, 0.25, 0.125], ["Ru", "4b", 0, 0.25, 0.625], ["O", "16f", 0.2146, -0.0014, 0.6939]], "relaxed_in": "r²SCAN+rVV10", "before_relaxation": {"source": "a calculated one from the Alexandria database", "space_group": "I4_1/a", "origin_choice": 2, "cell": {"a": 4.619, "c": 15.651}, "sites": [["Cu", "4a", 0, 0.25, 0.125], ["Ru", "4b", 0, 0.25, 0.625], ["O", "16f", 0.2287, 0.0099, 0.683]]}}, "notes_on_the_results": {"notes": ["DFT reaches this structure both by itself and after a learned potential has taken the relaxation's first steps. No distortion of lower symmetry was looked for, except any that an order of spins or orbitals brings, so the crystal may be unstable against one.", "The crystal's relaxation moved far from the starting structure.", "Through its 8 O, Cu shares edges with 4 Cu, and corners with 8 Ru. Through its 4 O, Ru shares corners with 8 Cu.", "The strongest bonds, judged by their lengths, form layers, but the longer bonds between those, of which the shortest is Cu–O at 2.71 Å, add up to enough for the network to count as three-dimensional.", "Another structure of this formula, one from Alexandria in space group Pnc2, lies 133 meV per atom below the crystal. That structure has a formation energy of −0.898 eV per atom and 9.9 Å³ per atom, and is listed with 12 atoms in its primitive cell. On its own mesh of k-points, that structure's gap is zero in r²SCAN+rVV10 (a full calculation may find another magnetic order, and a gap that differs by about 1 eV).", "The relaxed crystal is itself among the listed phases, one built by analogy with a form of AgRuO₄.", "No lower state came from starting with parallel or opposed spins."]}, "run_times": {"relaxation_and_ground_state": ["The learned potential PET-MAD, first guess at the structure, which DFT may not use (12 atoms): 15 s on 4 vCPUs (AMD EPYC).", "r²SCAN+rVV10 single point, 13 runs (12 atoms): from 7 s (200 k-points, light settings) to 21 s (200 k-points, spin-polarised, light settings) on 4 vCPUs (AMD EPYC), summing to 3.2 min.", "r²SCAN+rVV10 single point, 5 runs (24 atoms, spin-polarised, light settings): from 13 s (100 k-points) to 36 s (128 k-points) on 16 vCPUs (AMD EPYC), summing to 2.3 min.", "r²SCAN+rVV10 relaxation, 6 runs (12 atoms): from 6 s (128 k-points, 2 steps) to 14 s (864 k-points, 4 steps) on 16 vCPUs (AMD EPYC), summing to 56 s.", "r²SCAN+rVV10 single point with band energies (12 atoms, 432 k-points, bands at 231 k-points): 11 s on 16 vCPUs (AMD EPYC).", "Together these used 68 vCPU-minutes."]}}